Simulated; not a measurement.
{"formula": "VWPt4", "space_group": "P4/mmm", "property": "magnetic ordering temperature, exchange couplings and magnons", "method": {"name": "r²SCAN linear response, with a classical Monte Carlo", "program": "The DFT code and UppASD 6.0.2"}, "notes": ["The spins are turned slightly, with all the electrons free to relax, and the energy is mapped on E = −Σ J e·e over pairs of unit vectors, so a positive J favours parallel spins.", "The Curie–Weiss temperature is much rougher than an ordering temperature, and can have the wrong sign where couplings compete.", "A coupling's neighbours are the number of such pairs that an atom of its first site has, on average.", "The values leave out spin–orbit coupling."], "caution": "Some of these results are doubtful; see the notes after them.", "values": {"neel_temperature_K": 406, "mean_field_temperature_K": 742, "curie_weiss_temperature_K": -945, "model_keeps_the_order": true, "magnon_bandwidth_meV": 313, "fastest_magnon_speed_km_per_s": 110, "mean_spins_with_what_they_induce_μB": {"V": 1.43}, "chief_couplings": [{"pair": "V–V", "distance_Å": 2.75, "neighbours": 4, "spins": "opposed", "J_meV": -52.4}, {"pair": "V–V", "distance_Å": 3.89, "neighbours": 4, "spins": "parallel", "J_meV": -12.3}, {"pair": "V–V", "distance_Å": 5.51, "neighbours": 4, "spins": "parallel", "J_meV": 6.2}, {"pair": "V–V", "distance_Å": 12.18, "neighbours": 8, "spins": "parallel", "J_meV": 0.12}]}, "structure": {"cell": {"a": 2.753, "c": 11.864}, "sites": [["V", "1a", 0, 0, 0], ["W", "1d", 0.5, 0.5, 0.5], ["Pt", "2g", 0, 0, 0.3379], ["Pt", "2h", 0.5, 0.5, 0.1554]], "relaxed_in": "r²SCAN", "starting_structure": "a calculated one from the Alexandria database"}, "ground_state": {"method": "r²SCAN", "program": "dft", "energy_above_hull_meV_per_atom": 33, "magnetic_order": "antiferromagnetic"}, "notes_on_the_results": {"notes": ["The state that began with all its spins parallel has lost its moments, and lies 68 meV per spin above this order in r²SCAN, which is far less than parallel spins do in the model. So its spins don't follow the model, and none of these values can be relied on.", "In this calculation it is a metal.", "All of one atom's couplings add up to: V +192 meV. In such a sum each counts as positive where it favours this order. The model fades them out between 12 and 24 Å, and each sum is of the faded ones, though the chief couplings are given whole. In the model, parallel spins lie 218 meV per spin above this order, with the structure held.", "In the model this order is stable against every small turn, so no spiral, canting or other order lies lower.", "In one direction its order has next to no stiffness, since its layers or chains are hardly coupled or since couplings cancel, and a lone layer or chain of such spins never quite orders. So the Monte Carlo's figure is only an estimate: the temperature at which the order spreads across the finite sample that was simulated, or across one of its layers. Whether and where the real crystal orders would depend on its anisotropy and on quantum fluctuations, which are left out.", "The magnons are from linear spin-wave theory without anisotropy. The long waves' speed in the slowest direction couldn't be settled. The higher magnons would be broadened by the electrons' spin flips.", "The response is on a k-mesh of 675 points, with a smearing of 0.1 eV.", "A metal's distant couplings converge slowly. In our test on 142 metals of up to 16 atoms, by the force theorem, a k-mesh 1.5 times as fine, with the couplings faded out by 36 Å, changed the mean-field temperature by a median 1%. It changed those stiffnesses and magnon speeds that we would give as values by a median 3%, and one in ten by over 14%, and it reversed the order's stability against small turns in 9 of the metals.", "The remaining notes are on the crystal's structure and ground state.", "Only some starts reach its moments, and DFT often gives such a metal moments that the real one lacks, so this one's may not be real."]}, "run_times": {"this_property": ["r²SCAN single point (12 atoms, 100 k-points, spin-polarised, light settings): 17 s on 4 vCPUs (Intel Xeon).", "r²SCAN single point with exchange couplings (12 atoms, 675 k-points, spin-polarised): 6.6 min on 8 vCPUs (Intel Xeon).", "UppASD, classical Heisenberg Monte Carlo temperature scan with the model's ground state and spin waves (2 spins and 604 couplings per cell, supercells of some thousands of spins): 13 min on 2 vCPUs (AMD EPYC).", "Together these used 81 vCPU-minutes."]}}